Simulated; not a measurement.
{"formula": "La3Ga8", "space_group": "Immm", "property": "orbital make-up of the electronic states", "method": {"name": "r²SCAN, with Löwdin's projections of the states", "program": "our DFT code", "known_error": "In our tests on 61 crystals, our DFT code and VASP agreed within 0.05 eV on a centre and 1 point on a share nine times in ten, but another choice of orbitals often changes a share by 10 to 60% of itself, and typically moves a centre by 0.1 eV, or by 0.3 for an early metal's d and 0.7 for a metal's p."}, "notes": ["Our DFT code projects the states on free atoms' orbitals, made orthogonal by Löwdin's method, and our own script averages over energy, so counts and shares are approximate.", "A shell's centre is the mean energy of the middle 80% of its filled states, over all its element's atoms, and its marks are the means around their 10% and 90% points. Its count includes its share of the bonds, so a formally empty shell has one too.", "Energies are from the Fermi level, and states are counted down to −12 eV, or −17 for La 5d, Ga 4s and Ga 4p. A shell may have gaps between its marks, so its centre is a mean and needn't be a level. Weight in a distant band can pull a mark far out, and the centre too.", "Densities of states are of both spins, and are converged to about 5%, except beside narrow peaks and in dips. Those at the Fermi level are averaged over about 0.1 eV, so beside a steep edge they take in its tail.", "The rest of the states lies in shells that aren't named, such as most elements' outer s, or in no orbital, as between the atoms. Most metals' empty p shells aren't projected on, so their neighbours' counts and shares take in part of that weight.", "The d shell of La is wide enough to take in part of the neighbours' states, so its weight in the filled states and at the Fermi level can be too high.", "The f shell of La is empty in the free atom, so its count is mixed in from other states, and its weight in the filled states and at the Fermi level depends much on the projection."], "structure": {"cell": {"a": 4.309, "b": 4.474, "c": 25.236}, "sites": [["La", "2a", 0, 0, 0], ["La", "4j", 0.5, 0, 0.147], ["Ga", "4i", 0, 0, 0.2486], ["Ga", "4i", 0, 0, 0.4511], ["Ga", "4j", 0.5, 0, 0.3059], ["Ga", "4j", 0.5, 0, 0.4039]], "relaxed_in": "r²SCAN", "starting_structure": "a calculated one, made by putting other elements into a structure from the Materials Project or the Crystallography Open Database and relaxing it with the learned potential PET-OMat"}, "values": {"filled_shells": {"La 5d": {"electrons_per_atom": 2.1, "centre_eV": -2.08, "lower_mark_eV": -7.0, "upper_mark_eV": -0.3}, "La 4f": {"electrons_per_atom": 0.1, "centre_eV": -1.61, "lower_mark_eV": -5.0, "upper_mark_eV": -0.2}, "Ga 4s": {"electrons_per_atom": 1.0, "centre_eV": -6.83, "lower_mark_eV": -9.6, "upper_mark_eV": -3.1}, "Ga 4p": {"electrons_per_atom": 2.1, "centre_eV": -3.02, "lower_mark_eV": -7.7, "upper_mark_eV": -0.8}}, "states_at_the_fermi_level_per_eV_per_atom": 0.27, "mean_states_per_eV_per_atom_in_ranges_from_the_fermi_level": {"−1.5 to 0 eV": 0.52, "−0.3 to 0 eV": 0.34, "0 to 0.3 eV": 0.29, "0 to 1.5 eV": 0.48}, "shares_at_the_fermi_level_percent": {"La 5d": 52, "Ga 4p": 35, "La 4f": 6, "Ga 4s": 5, "the rest": 3}, "states_at_the_fermi_level_per_eV_per_atom_of_its_element": {"La 5d": 0.51, "La 4f": 0.056, "Ga 4s": 0.02, "Ga 4p": 0.13}}, "ground_state": {"method": "r²SCAN", "program": "our DFT code", "energy_above_hull_meV_per_atom": 0, "magnetic_order": "none"}, "notes_on_the_results": {"notes": ["Within 1.5 eV of the Fermi level the density of states, per eV and atom and averaged over about 0.1 eV, is highest (0.88) at +1.35 eV. Within 1.5 eV of the Fermi level it is lowest (0.22) at +0.35 eV."]}, "run_times": {"this_property": ["Our DFT code, r²SCAN single point with density of states (11 atoms, 9×9×9 k-mesh, 16×16×16 k-mesh for the density of states): 76 s on 16 vCPUs (AMD EPYC)."]}}